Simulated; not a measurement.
{"material": "Hf0.5Zr0.5O2 with Al on 3.12% of the cation sites, Ga on 3.12% of the cation sites and compensating vacancies on 1.56% of the O sites, stress-free", "wanted": "its permittivity, stiffness and piezoelectric constants", "series": ["Hf0.5Zr0.5O2 with 1 X on cation sites, 1 Ga on cation sites and 1 anion vacancy, in a cell of 32 formula units, stress-free: the element X changes", "Hf0.5Zr0.5O2 with 1 Al on cation sites, 1 X on cation sites and 1 anion vacancy, in a cell of 32 formula units, stress-free: the element X changes", "Fluorite oxides with 1 Al on cation sites, 1 Ga on cation sites and 1 anion vacancy, in a cell of 32 formula units, stress-free: the host changes", "Hf0.5Zr0.5O2 with n Al on cation sites, n Ga on cation sites and n anion vacancies, in a cell of 32 formula units, stress-free: the number n changes"], "method": "Plane-wave PAW DFT in our DFT code, at 0 K, in a neutral periodic cell of 32 formula units, Hf15Zr15AlGaO63, with a smooth cutoff centred at 570 eV (510 in HSE06). Structures were searched with the learned potential PET-MAD, and relaxed on the forces of r²SCAN+rVV10. The cations are in one fixed quasi-random arrangement. Vacancies and guest anions are on the lowest sites that a search of each stress-free phase found. The search for the tetragonal phase leans against forms in which Hf and Zr lose their eighth bond, so such a form can lie lower. The cell's edges are relaxed and its angles held, but for the monoclinic one. Values in r²SCAN, PBEsol, LDA and HSE06 are each relaxed again in that functional, on its own lattice. Gaps are between the last filled and the first empty level on four k-points that include Γ, after a search for lower electronic states. Optical permittivities and Born charges are by perturbation theory, on k-points that our DFT code refines. The ions' harmonic response, the stiffness and the Berry phases are by finite differences on the k-point (¼, ¼, ¼), and in HSE06 on those four points.", "definitions": "Permittivities are relative and at fixed strain, stiffnesses are at fixed field, and piezoelectric constants are the proper ones. All are those of one domain, with no part from moving walls, hopping defects or a change of phase. Axes 1, 2 and 3 are x, y and z, which lie along or near each cell's a, b and c. In the polar phase a is the long axis, and c points along the polarisation as counted from the fluorite structure. The tetragonal phase has a cell like the fluorite's, and its fourfold axis is that of its largest shift, which is usually a. d33f is along c, with the plane across it clamped. A mean is a third of the trace. The effective polar frequency is that at which one vibration with all the Born charges' strength would give the ions' part of the permittivity. The shifts are means along axis 3, for a field or a strain along it, and linearity is tested only there. Coordinations are Hoppe's effective ones.", "known_errors": ["Mean errors of r²SCAN+rVV10 against measurements at room temperature, with marks that were set beforehand: monoclinic and polar fluorites' static permittivity, 17% on 4 values (mark 25%); bulk yttria-stabilised zirconia's static permittivity, 21% on 4 values (mark 20%) and 44% on 1 change with doping, which misses; doped tetragonal and cubic films' static permittivity, 41% on 6 values (mark 25%), which misses; yttria-stabilised zirconia's optical permittivity, 9% on 1 value (mark 10%).", "For HfO2 and its alloys alone, the sizes were off by these amounts: static permittivity −31 to +145% (8 values).", "For ZrO2 and its alloys alone, the sizes were off by these amounts: static permittivity −11 to +27% (6 values); optical permittivity +9% (1 value).", "Laboratories differ by up to about half on these permittivities. Stiffnesses, piezoelectric constants, strained films and uncompensated vacancies weren't checked against measurements.", "Against denser k-meshes, in one or two doped cells, the semilocal permittivities, stiffnesses and e33 moved by 0.2% at most, and the shears' e by under 2%, but the one k-point splits tetragonal HfO2's two equal principal values by up to 6%.", "In 16 polar cells VASP, along our DFT code's patterns of shifts, differed on average by 2.9% in the ions' part of ε33, 3.7% in e33 and 0.6% in C33.", "In 3 doped hafnias, the standard deviation between two or three quasi-random arrangements was 0 to 2% in the monoclinic phase's mean static permittivity, 1 to 5% in the polar one's, 18 to 39% in the tetragonal one's and 7 to 43% in e33.", "In 5 doped zirconias, the standard deviation between two or three quasi-random arrangements was 0 to 1% in the monoclinic phase's mean static permittivity, 1 to 10% in the polar one's, 2 to 7% in the tetragonal one's and 3 to 32% in e33."], "doubts": ["Some of these results are doubtful; see the notes after them."], "phases": {"polar orthorhombic (Pca2₁)": {"mean_static_permittivity": {"r²SCAN+rVV10": 24.8, "r²SCAN": 25.4, "PBEsol": 26.3, "LDA": 25.0, "HSE06": 24.4}, "static_permittivity_11_22_33": {"r²SCAN+rVV10": [20.4, 25.4, 28.7], "r²SCAN": [20.7, 26.7, 28.9], "PBEsol": [21.9, 27.1, 29.9], "LDA": [21.0, 25.4, 28.7], "HSE06": [19.9, 25.5, 27.6]}, "mean_optical_permittivity": {"r²SCAN+rVV10": 4.81, "r²SCAN": 4.79, "PBEsol": 5.24, "LDA": 5.24, "HSE06": 4.47}, "e33_C_per_m2": {"r²SCAN+rVV10": -1.42, "r²SCAN": -1.2, "PBEsol": -1.44, "LDA": -1.51, "HSE06": -1.18}, "e31_C_per_m2": {"r²SCAN+rVV10": -1.75, "r²SCAN": -1.9, "PBEsol": -1.74, "LDA": -1.17, "HSE06": -1.91}, "e32_C_per_m2": {"r²SCAN+rVV10": -1.66, "r²SCAN": -1.58, "PBEsol": -1.63, "LDA": -1.46, "HSE06": -1.51}, "e15_C_per_m2": {"r²SCAN+rVV10": -0.3, "r²SCAN": -0.31, "PBEsol": -0.37, "LDA": -0.26, "HSE06": -0.32}, "e24_C_per_m2": {"r²SCAN+rVV10": 0.97, "r²SCAN": 0.98, "PBEsol": 1.01, "LDA": 1.01, "HSE06": 0.86}, "d33_pm_per_V": {"r²SCAN+rVV10": -2.0, "r²SCAN": -1.2, "PBEsol": -2.4, "LDA": -2.9, "HSE06": -1.2}, "d31_pm_per_V": {"r²SCAN+rVV10": -4.4, "r²SCAN": -5.1, "PBEsol": -4.9, "LDA": -2.2, "HSE06": -5.3}, "d32_pm_per_V": {"r²SCAN+rVV10": -2.4, "r²SCAN": -2.4, "PBEsol": -2.2, "LDA": -2.0, "HSE06": -2.1}, "d15_pm_per_V": {"r²SCAN+rVV10": -5.3, "r²SCAN": -5.3, "PBEsol": -7.6, "LDA": -4.7, "HSE06": -5.6}, "d24_pm_per_V": {"r²SCAN+rVV10": 15.3, "r²SCAN": 14.7, "PBEsol": 18.4, "LDA": 16.8, "HSE06": 12.1}, "d33f_pm_per_V": {"r²SCAN+rVV10": -3.91, "r²SCAN": -3.17, "PBEsol": -4.37, "LDA": -4.25, "HSE06": -3.05}, "C11_C22_C33_GPa": {"r²SCAN+rVV10": [331, 388, 395], "r²SCAN": [312, 385, 395], "PBEsol": [320, 372, 376], "LDA": [358, 396, 395], "HSE06": [307, 393, 402]}, "C23_C13_C12_GPa": {"r²SCAN+rVV10": [131, 99, 130], "r²SCAN": [131, 94, 121], "PBEsol": [127, 98, 128], "LDA": [138, 115, 150], "HSE06": [131, 89, 118]}, "C44_C55_C66_GPa": {"r²SCAN+rVV10": [70, 63, 102], "r²SCAN": [70, 60, 96], "PBEsol": [62, 58, 96], "LDA": [66, 66, 107], "HSE06": [74, 58, 96]}, "Hill_bulk_and_shear_moduli_GPa": {"r²SCAN+rVV10": [201, 91], "r²SCAN": [196, 90], "PBEsol": [193, 84], "LDA": [214, 91], "HSE06": [195, 91]}, "gap_eV": {"r²SCAN+rVV10": 4.03, "r²SCAN": 4.05, "PBEsol": 3.58, "LDA": 3.6, "HSE06": 5.19}, "lattice_constants_A": {"r²SCAN+rVV10": [5.242, 5.023, 5.056], "r²SCAN": [5.263, 5.034, 5.07], "PBEsol": [5.233, 5.018, 5.05], "LDA": [5.182, 4.981, 5.008], "HSE06": [5.254, 5.028, 5.064]}, "what_explains_them_in_r²SCAN+rVV10": {"volume_per_cation_site_A3": 33.28, "density_g_per_cm3": 8.031, "by_element": {"Al": {"coordination": 4.1, "bond_A": 1.854, "bader_charge_e": 2.59, "mean_born_charge_e": 3.31, "shift_against_O_pm_per_MV_per_cm": 1.32, "shift_against_O_pm_per_percent_of_strain": -3.1}, "Hf": {"coordination": 6.6, "bond_A": 2.127, "bader_charge_e": 2.73, "mean_born_charge_e": 5.2, "shift_against_O_pm_per_MV_per_cm": 1.0, "shift_against_O_pm_per_percent_of_strain": -0.91}, "Zr": {"coordination": 6.5, "bond_A": 2.135, "bader_charge_e": 2.69, "mean_born_charge_e": 5.29, "shift_against_O_pm_per_MV_per_cm": 1.02, "shift_against_O_pm_per_percent_of_strain": -1.05}, "Ga": {"coordination": 5.7, "bond_A": 2.005, "bader_charge_e": 2.02, "mean_born_charge_e": 3.58, "shift_against_O_pm_per_MV_per_cm": 1.05, "shift_against_O_pm_per_percent_of_strain": -0.97}, "O": {"coordination": 3.3, "bond_A": 2.117, "bader_charge_e": -1.36, "mean_born_charge_e": -2.61}}, "largest_shear_stress_that_the_held_shape_leaves_GPa": 0.4, "anions'_mean_polar_shift_A": 0.243, "vacancies'_and_guest_anions'_sites": [{"what": "anion vacancy", "bonded_sites": ["Al", "Zr", "Zr"], "nearest_dopant_A": 2.1}], "effective_polar_frequency_per_cm": 290, "ions'_part_of_the_permittivity_33": {"linear": 23.9, "between fields of ±1 MV/cm": 24.0}, "with_the_ions_clamped": {"e33_C_per_m2": 0.57, "C33_GPa": 445}, "ions'_part_of_e33_C_per_m2": {"linear": -2.0, "between strains of ±0.5%": -2.0}}}, "tetragonal (P4₂/nmc)": {"mean_static_permittivity": {"r²SCAN+rVV10": 42.9, "r²SCAN": 41.7, "PBEsol": 37.7, "LDA": 40.8, "HSE06": 40.8}, "static_permittivity's_principal_values": {"r²SCAN+rVV10": [19.1, 51.7, 57.8], "r²SCAN": [19.2, 44.9, 61.2], "PBEsol": [20.8, 44.8, 47.5], "LDA": [20.0, 46.3, 56.0], "HSE06": [19.2, 45.4, 57.9]}, "mean_optical_permittivity": {"r²SCAN+rVV10": 4.82, "r²SCAN": 4.8, "PBEsol": 5.25, "LDA": 5.3, "HSE06": 4.5}, "gap_eV": {"r²SCAN+rVV10": 4.63, "r²SCAN": 4.63, "PBEsol": 4.06, "LDA": 4.13, "HSE06": 5.79}, "lattice_constants_A": {"r²SCAN+rVV10": [5.184, 5.054, 5.057], "r²SCAN": [5.206, 5.065, 5.074], "PBEsol": [5.162, 5.056, 5.053], "LDA": [5.095, 5.005, 5.007], "HSE06": [5.189, 5.059, 5.064]}, "share_of_Hf_and_Zr_with_eight_bonds_of_those_that_vacancies_allow": {"r²SCAN+rVV10": 0.61, "r²SCAN": 0.57, "PBEsol": 0.53, "LDA": 0.99, "HSE06": 0.57}, "no_value": {"r²SCAN+rVV10": "It's unstable against some strain, so nothing that rests on its stiffness is given."}, "what_explains_them_in_r²SCAN+rVV10": {"volume_per_cation_site_A3": 33.12, "density_g_per_cm3": 8.07, "by_element": {"Al": {"coordination": 4.0, "bond_A": 1.822, "bader_charge_e": 2.59, "mean_born_charge_e": 3.24, "shift_against_O_pm_per_MV_per_cm": 1.4}, "Hf": {"coordination": 6.3, "bond_A": 2.118, "bader_charge_e": 2.73, "mean_born_charge_e": 5.21, "shift_against_O_pm_per_MV_per_cm": 3.78}, "Zr": {"coordination": 6.6, "bond_A": 2.145, "bader_charge_e": 2.7, "mean_born_charge_e": 5.34, "shift_against_O_pm_per_MV_per_cm": 3.75}, "Ga": {"coordination": 4.0, "bond_A": 1.896, "bader_charge_e": 1.98, "mean_born_charge_e": 3.3, "shift_against_O_pm_per_MV_per_cm": 3.06}, "O": {"coordination": 3.1, "bond_A": 2.111, "bader_charge_e": -1.36, "mean_born_charge_e": -2.61}}, "largest_shear_stress_that_the_held_shape_leaves_GPa": 0.4, "anions'_mean_tetragonal_shift_along_a_b_c_A": [0.29, 0.0, 0.04], "vacancies'_and_guest_anions'_sites": [{"what": "anion vacancy", "bonded_sites": ["Ga", "Hf", "Hf", "Hf"], "nearest_dopant_A": 2.4}], "effective_polar_frequency_per_cm": 210, "ions'_part_of_the_permittivity_33": {"linear": 50.3, "between fields of ±1 MV/cm": 86.0}}}, "monoclinic (P2₁/c)": {"mean_static_permittivity": {"r²SCAN+rVV10": 18.3, "r²SCAN": 18.5, "PBEsol": 19.1, "LDA": 18.3, "HSE06": 17.9}, "static_permittivity's_principal_values": {"r²SCAN+rVV10": [15.3, 19.1, 20.5], "r²SCAN": [15.6, 19.1, 20.9], "PBEsol": [16.1, 19.9, 21.5], "LDA": [15.3, 19.1, 20.5], "HSE06": [15.3, 18.3, 19.9]}, "mean_optical_permittivity": {"r²SCAN+rVV10": 4.64, "r²SCAN": 4.61, "PBEsol": 5.03, "LDA": 5.05, "HSE06": 4.31}, "Hill_bulk_and_shear_moduli_GPa": {"r²SCAN+rVV10": [186, 90]}, "gap_eV": {"r²SCAN+rVV10": 4.19, "r²SCAN": 4.23, "PBEsol": 3.67, "LDA": 3.66, "HSE06": 5.4}, "lattice_constants_A": {"r²SCAN+rVV10": [5.291, 5.111, 5.161], "r²SCAN": [5.319, 5.131, 5.163], "PBEsol": [5.287, 5.109, 5.157], "LDA": [5.232, 5.064, 5.123], "HSE06": [5.314, 5.133, 5.151]}, "what_explains_them_in_r²SCAN+rVV10": {"angles_deg": [90.0, 90.0, 99.2], "volume_per_cation_site_A3": 34.44, "density_g_per_cm3": 7.76, "by_element": {"Al": {"coordination": 5.6, "bond_A": 1.952, "bader_charge_e": 2.6, "mean_born_charge_e": 3.47, "shift_against_O_pm_per_MV_per_cm": 0.64}, "Hf": {"coordination": 6.6, "bond_A": 2.123, "bader_charge_e": 2.72, "mean_born_charge_e": 5.12, "shift_against_O_pm_per_MV_per_cm": 0.52}, "Zr": {"coordination": 6.5, "bond_A": 2.129, "bader_charge_e": 2.68, "mean_born_charge_e": 5.22, "shift_against_O_pm_per_MV_per_cm": 0.55}, "Ga": {"coordination": 4.8, "bond_A": 1.965, "bader_charge_e": 1.97, "mean_born_charge_e": 3.35, "shift_against_O_pm_per_MV_per_cm": 0.92}, "O": {"coordination": 3.4, "bond_A": 2.117, "bader_charge_e": -1.36, "mean_born_charge_e": -2.57}}, "largest_shear_stress_that_the_held_shape_leaves_GPa": 0.6, "vacancies'_and_guest_anions'_sites": [{"what": "anion vacancy", "bonded_sites": ["Ga", "Hf", "Zr"], "nearest_dopant_A": 2.1}], "effective_polar_frequency_per_cm": 345, "ions'_part_of_the_permittivity_33": {"linear": 14.3, "between fields of ±1 MV/cm": 14.3}}}}, "changes": {"from": "Hf0.5Zr0.5O2, stress-free", "the polar phase's mean static permittivity": {"r²SCAN+rVV10": 1.9, "r²SCAN": 1.8, "PBEsol": 2.1, "LDA": 2.3, "HSE06": 1.7, "methods_agree_on_the_sign": "yes"}, "the polar phase's e33, in C/m²": {"r²SCAN+rVV10": 0.1, "r²SCAN": 0.17, "PBEsol": 0.0, "LDA": 0.1, "HSE06": 0.17, "methods_agree_on_the_sign": "too close to tell"}, "the polar phase's d33 with its plane clamped, in pm/V": {"r²SCAN+rVV10": -0.03, "r²SCAN": 0.31, "PBEsol": -0.55, "LDA": -0.09, "HSE06": 0.27, "methods_agree_on_the_sign": "no"}, "the tetragonal phase's mean static permittivity": {"r²SCAN+rVV10": -17.3, "r²SCAN": -35.6, "PBEsol": -25.7, "LDA": -5.4, "HSE06": -22.1, "methods_agree_on_the_sign": "yes"}, "the monoclinic phase's mean static permittivity": {"r²SCAN+rVV10": -0.2, "r²SCAN": -0.3, "PBEsol": -0.3, "LDA": -0.2, "HSE06": -0.2, "methods_agree_on_the_sign": "too close to tell"}}, "r²SCAN+rVV10_structure_of_the_polar_phase": {"cell_A": [[10.484, 0.0, 0.0], [0.0, 10.045, 0.0], [0.0, 0.0, 10.113]], "fractional_positions": {"Al": "0.0002 0.9973 0.9905", "Hf": "0.9847 0.9920 0.4999; 0.0165 0.7669 0.2423; 0.9872 0.4938 0.4974; 0.0056 0.2553 0.7522; 0.7343 0.7572 0.5009; 0.7379 0.2645 0.5103; 0.5144 0.7513 0.7485; 0.5183 0.7530 0.2489; 0.4761 0.4896 0.0040; 0.4852 0.4913 0.5043; 0.5105 0.2584 0.7502; 0.2700 0.9901 0.2516; 0.2358 0.7582 0.0018; 0.2325 0.7586 0.5007; 0.2286 0.2521 0.0010", "Zr": "0.0134 0.7613 0.7543; 0.9799 0.4925 0.9962; 0.0170 0.2531 0.2495; 0.7654 0.9904 0.7541; 0.7595 0.9884 0.2555; 0.7358 0.7477 0.9866; 0.7676 0.4912 0.2546; 0.7279 0.2735 0.9859; 0.4908 0.9896 0.0021; 0.4857 0.9912 0.5039; 0.5214 0.2579 0.2567; 0.2641 0.9904 0.7552; 0.2593 0.4924 0.7506; 0.2643 0.4895 0.2540; 0.2343 0.2571 0.5039", "Ga": "0.7761 0.5042 0.7324", "O": "0.8640 0.8540 0.8696; 0.8843 0.8577 0.6202; 0.8639 0.8521 0.3686; 0.9002 0.9101 0.1152; 0.9295 0.5953 0.8211; 0.8188 0.5910 0.5657; 0.9368 0.5926 0.3174; 0.8183 0.5933 0.0788; 0.8500 0.3720 0.8617; 0.8892 0.3585 0.6202; 0.8675 0.3557 0.3738; 0.8802 0.3423 0.1163; 0.9183 0.1033 0.8643; 0.8247 0.0985 0.5875; 0.9277 0.0923 0.3266; 0.6132 0.8858 0.8725; 0.6351 0.8939 0.6249; 0.6164 0.8922 0.3738; 0.6466 0.8800 0.1234; 0.6804 0.6459 0.8148; 0.5658 0.6620 0.5676; 0.6828 0.6568 0.3241; 0.5648 0.6544 0.0698; 0.5942 0.3780 0.8883; 0.6397 0.3995 0.6390; 0.6183 0.3929 0.3836; 0.6316 0.3947 0.1293; 0.6743 0.1533 0.8251; 0.5694 0.1626 0.5742; 0.6871 0.1574 0.3351; 0.6079 0.1358 0.0902; 0.3653 0.8539 0.8769; 0.3834 0.8535 0.6267; 0.3665 0.8536 0.3756; 0.3943 0.8565 0.1254; 0.4289 0.5884 0.8231; 0.3173 0.5903 0.5697; 0.4345 0.5870 0.3213; 0.3118 0.5889 0.0745; 0.3519 0.3560 0.8762; 0.3843 0.3575 0.6270; 0.3687 0.3539 0.3787; 0.3848 0.3491 0.1267; 0.4304 0.0924 0.8286; 0.3205 0.0911 0.5763; 0.4366 0.0891 0.3233; 0.3268 0.0927 0.0747; 0.1102 0.9012 0.8862; 0.1342 0.8944 0.6277; 0.1146 0.8951 0.3772; 0.1509 0.8830 0.1331; 0.1807 0.6620 0.8243; 0.0692 0.6584 0.5739; 0.1804 0.6601 0.3215; 0.0608 0.6633 0.0670; 0.1041 0.3877 0.8742; 0.1323 0.3917 0.6256; 0.1173 0.3918 0.3754; 0.1325 0.3889 0.1236; 0.1758 0.1572 0.8226; 0.0676 0.1543 0.5787; 0.1834 0.1556 0.3254; 0.0670 0.1410 0.0762"}}, "notes_on_the_results": {"doubts": ["In r²SCAN+rVV10, r²SCAN, PBEsol and HSE06 the tetragonal cell has distorted with the cell's own period, and only 53 to 61% of the Hf and Zr that could have eight bonds keep them. That can halve its permittivity. The other methods are in a less distorted form.", "In r²SCAN+rVV10 the tetragonal cell would deform if it were wholly free, so its permittivity is only that of a held cell. The other methods weren't tested for that.", "The tetragonal phase's ions don't respond linearly to fields of ±1 MV/cm in r²SCAN+rVV10, so its linear values may hold only for much smaller ones.", "The tetragonal phase's atoms moved further after its cell was relaxed, which leaves a stress of 0.3 GPa in r²SCAN+rVV10."]}, "run_times": ["one phase's search with PET-MAD, and its r²SCAN+rVV10 relaxations in our DFT code, 6 runs (95 atoms): 697 to 2,460 s each on 8 vCPUs (AMD EPYC, Intel Xeon).", "r²SCAN+rVV10 relaxations and responses to fields and strains, for 3 phases, in our DFT code (95 atoms): 2,920 s on 16 vCPUs (AMD EPYC 9R45).", "the phases relaxed again in r²SCAN, in our DFT code, with steps from PET-MAD (95 atoms): 289 s on 8 vCPUs (AMD EPYC).", "r²SCAN relaxations and responses to fields and strains, for 3 phases, in our DFT code (95 atoms): 3,299 s on 16 vCPUs (Intel Xeon).", "the phases relaxed again in PBEsol, in our DFT code, with steps from PET-MAD (95 atoms): 131 s on 8 vCPUs (AMD EPYC).", "PBEsol relaxations and responses to fields and strains, for 3 phases, in our DFT code (95 atoms): 1,778 s on 16 vCPUs (Intel Xeon 6975P-C).", "the phases relaxed again in LDA, in our DFT code, with steps from PET-MAD (95 atoms): 355 s on 8 vCPUs (Intel Xeon).", "LDA relaxations and responses to fields and strains, for 3 phases, in our DFT code (95 atoms): 2,123 s on 16 vCPUs (Intel Xeon).", "HSE06 relaxations and responses to fields and strains, for 3 phases, in our DFT code (95 atoms): 446 s on one H100."]}